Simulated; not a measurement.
{"material": "amorphous Hf₀.₅Ti₀.₅O₁.₇₁N₀.₁₉ on 4H-SiC", "family": "amorphous insulators on GaN and silicon carbide", "design": {"channel": "4H-SiC", "host": "Hf", "guest": "Ti", "share": 0.5, "nitrogen": 0.1}, "what": "one cell of amorphous Hf₀.₅Ti₀.₅O₁.₇₁N₀.₁₉", "formula": "Hf17Ti17N6O59", "method": "Quenched from the melt with the learned potential PET-MAD, which also gave the vibrations, and relaxed with its cell in r²SCAN (our DFT code). The gap with vibrations is from one snapshot, so its difference from the gap at rest is noisy. A gap is at Γ. It passes over one filled level for every 20 anions, and up to as many empty ones that are spread over fewer than ten atoms. The optical permittivity is from r²SCAN in VASP.", "check_against_measurements": {"summary": "Barriers for holes were compared with 18 photoemission values from three groups, mostly of simple oxides on GaN. A change of insulator within one group's values was 0.63 eV off, against 1.03 eV for predicting no change, but among the metal oxides alone it was hardly better than predicting no change. Barriers for electrons failed the same check (1.6 eV off, no better than no change), and oxynitrides, the interface's own dipole and the other properties are unchecked.", "properties": {"barrier for holes": {"bar": "missed, with an error in a change of 0.63 eV, where 0.5 was allowed and predicting no change gives 1.03", "least_change_taken_as_resolved": "0.65 eV"}}, "failed": {"barrier for electrons": "an error in a change of 1.63 eV, against a bar of 0.50 and 1.60 for predicting no change"}}, "known_limit": "Against 12 measured cases on GaN and SiC, ten of this method's conduction edges were within about 0.8 eV, as often high as low. MgO's was about 3 eV too low, and that of an oxide of Al and Ti 1.5 eV too high. So a change in the barrier for electrons between insulators was no better than predicting none.", "caveats": ["By our own rule, a cell is partly crystallised if its cations' strongest Bragg peak is over half a perfect crystal's. Glassy ones have 0.15 to 0.4 of it, and some lie between.", "The hybrid's gaps of these glasses can miss those of real films by about 2 eV either way. Silica's is 9.9 eV against a measured 8.9 (Afanas'ev and Stesmans, 2000), and MgO's barriers on GaN are 2.3 eV for holes and 0.1 for electrons, against a measured 1.2 and 2.8 (Supardan and colleagues, 2019)."], "quench_ps": 14.1, "partly_crystallised": false, "density_g_cm3": 6.365, "optical_permittivity_zz": 4.812, "gap_ev": {"r2scan": 3.136, "hse06": 4.234, "dielectric_dependent_pbe0": 4.62, "dielectric_dependent_pbe0_with_vibrations": 4.22}, "cations": {"Hf": {"anions_around": 6.529, "median_bond_angstrom": 2.12}, "Ti": {"anions_around": 5.471, "median_bond_angstrom": 1.938}}, "largest_force_left_ev_angstrom": 0.021, "structure_from_learned_potential": {"lattice_angstrom": [[10.835, 0.0, 0.0], [0.0, 10.835, 0.0], [0.0, 0.0, 10.835]], "sites_fractional": [["Hf", 0.3281, 0.8733, 0.5748], ["Hf", 0.3131, 0.6649, 0.8292], ["Hf", 0.7892, 0.4428, 0.7498], ["Ti", 0.5535, 0.6958, 0.6837], ["Ti", 0.8763, 0.8246, 0.2842], ["O", 0.3508, 0.352, 0.1849], ["O", 0.9801, 0.5592, 0.0763], ["Hf", 0.7239, 0.0581, 0.3985], ["O", 0.2272, 0.8244, 0.7225], ["O", 0.2793, 0.305, 0.5524], ["O", 0.6591, 0.3103, 0.7979], ["O", 0.7126, 0.7917, 0.6951], ["O", 0.6133, 0.5386, 0.7488], ["Hf", 0.2853, 0.2446, 0.8606], ["O", 0.2556, 0.7927, 0.4367], ["O", 0.2229, 0.7265, 0.1668], ["O", 0.37, 0.2101, 0.3669], ["O", 0.9717, 0.7952, 0.6118], ["Ti", 0.3836, 0.7256, 0.0988], ["O", 0.6913, 0.9089, 0.2907], ["O", 0.9009, 0.2881, 0.6521], ["O", 0.9652, 0.5168, 0.4035], ["Hf", 0.0555, 0.7369, 0.0851], ["O", 0.7968, 0.471, 0.2688], ["Ti", 0.344, 0.159, 0.2013], ["N", 0.3253, 0.4664, 0.7745], ["Ti", 0.9798, 0.4769, 0.227], ["Ti", 0.5206, 0.5037, 0.3414], ["O", 0.1527, 0.4905, 0.2592], ["O", 0.7972, 0.9985, 0.5761], ["O", 0.7272, 0.0171, 0.0429], ["O", 0.8809, 0.8291, 0.1116], ["O", 0.4824, 0.4045, 0.5962], ["O", 0.6125, 0.1379, 0.2646], ["N", 0.3887, 0.5917, 0.9989], ["Ti", 0.0101, 0.4295, 0.5491], ["Ti", 0.9615, 0.2121, 0.787], ["O", 0.361, 0.4936, 0.4054], ["O", 0.826, 0.4974, 0.577], ["O", 0.4305, 0.2301, 0.7343], ["Ti", 0.8751, 0.752, 0.7505], ["O", 0.9404, 0.8701, 0.8536], ["O", 0.8334, 0.1117, 0.8557], ["O", 0.5072, 0.0862, 0.0061], ["Hf", 0.146, 0.9396, 0.8518], ["Hf", 0.4523, 0.2218, 0.5379], ["Ti", 0.4988, 0.3955, 0.77], ["O", 0.2646, 0.1688, 0.0405], ["Ti", 0.0981, 0.2161, 0.0708], ["O", 0.8237, 0.208, 0.3515], ["O", 0.0475, 0.0373, 0.6964], ["Hf", 0.6967, 0.3112, 0.2369], ["O", 0.2997, 0.8284, 0.9535], ["O", 0.5166, 0.8555, 0.5773], ["O", 0.5898, 0.0153, 0.7904], ["O", 0.0887, 0.9076, 0.0244], ["O", 0.9894, 0.32, 0.1825], ["Ti", 0.1611, 0.1541, 0.5771], ["Ti", 0.4376, 0.4415, 0.0738], ["O", 0.7048, 0.2734, 0.0612], ["N", 0.092, 0.0385, 0.4687], ["N", 0.4833, 0.7679, 0.8101], ["O", 0.3997, 0.0079, 0.2167], ["O", 0.2992, 0.0461, 0.8406], ["O", 0.1353, 0.6578, 0.9122], ["Hf", 0.2314, 0.3498, 0.366], ["Ti", 0.7914, 0.5612, 0.421], ["Hf", 0.0045, 0.1456, 0.3319], ["O", 0.5778, 0.3474, 0.3835], ["O", 0.321, 0.0629, 0.572], ["O", 0.5138, 0.8388, 0.0598], ["O", 0.3798, 0.6517, 0.6285], ["O", 0.1419, 0.3507, 0.9646], ["N", 0.8735, 0.5995, 0.8239], ["O", 0.0557, 0.4781, 0.7052], ["O", 0.0212, 0.735, 0.2732], ["O", 0.1733, 0.1915, 0.2448], ["O", 0.0553, 0.115, 0.9285], ["Hf", 0.6628, 0.1661, 0.9241], ["Hf", 0.5826, 0.9824, 0.1585], ["Hf", 0.0349, 0.5003, 0.8879], ["Ti", 0.9701, 0.9543, 0.5623], ["O", 0.4498, 0.3364, 0.9422], ["O", 0.9092, 0.3504, 0.8776], ["O", 0.6173, 0.5895, 0.4403], ["O", 0.5891, 0.0875, 0.5311], ["N", 0.0703, 0.2817, 0.4593], ["O", 0.1713, 0.5134, 0.5029], ["Hf", 0.4462, 0.9362, 0.9043], ["Hf", 0.9075, 0.9945, 0.0033], ["O", 0.4206, 0.6502, 0.2537], ["Hf", 0.2439, 0.6425, 0.3358], ["O", 0.902, 0.974, 0.3673], ["Ti", 0.6424, 0.953, 0.6477], ["Ti", 0.3176, 0.4837, 0.6019], ["O", 0.1409, 0.2381, 0.7395], ["O", 0.9755, 0.0947, 0.1473], ["O", 0.8119, 0.7216, 0.3972], ["O", 0.5749, 0.4623, 0.1746]]}, "structure_after_r2scan": {"lattice_angstrom": [[11.024, 0.301, 0.114], [0.301, 10.537, 0.116], [0.114, 0.116, 10.963]], "sites_fractional": [["Hf", 0.3222, 0.8706, 0.5706], ["Hf", 0.321, 0.6628, 0.8371], ["Hf", 0.7888, 0.4435, 0.7465], ["Ti", 0.5487, 0.6946, 0.6705], ["Ti", 0.8938, 0.8267, 0.2886], ["O", 0.3832, 0.3317, 0.1566], ["O", 0.9815, 0.564, 0.0725], ["Hf", 0.7303, 0.0568, 0.3988], ["O", 0.2292, 0.843, 0.7286], ["O", 0.2756, 0.312, 0.5554], ["O", 0.6629, 0.3085, 0.7926], ["O", 0.701, 0.784, 0.6745], ["O", 0.6125, 0.5328, 0.7295], ["Hf", 0.2947, 0.2527, 0.8647], ["O", 0.2466, 0.7974, 0.4354], ["O", 0.2293, 0.722, 0.1537], ["O", 0.364, 0.2198, 0.3621], ["O", 0.9687, 0.793, 0.6302], ["Ti", 0.397, 0.7152, 0.0991], ["O", 0.7109, 0.9085, 0.2901], ["O", 0.9034, 0.2918, 0.6561], ["O", 0.9603, 0.5107, 0.3951], ["Hf", 0.0681, 0.7318, 0.0742], ["O", 0.7963, 0.4715, 0.2675], ["Ti", 0.3434, 0.1595, 0.1998], ["N", 0.3253, 0.4611, 0.7755], ["Ti", 0.9757, 0.4782, 0.2229], ["Ti", 0.5087, 0.524, 0.351], ["O", 0.1486, 0.4871, 0.25], ["O", 0.7903, 0.9963, 0.5788], ["O", 0.7324, 0.0437, 0.0595], ["O", 0.8992, 0.8333, 0.1193], ["O", 0.4692, 0.4197, 0.5855], ["O", 0.6183, 0.1388, 0.2676], ["N", 0.4137, 0.5754, 0.0004], ["Ti", 0.0102, 0.4368, 0.5488], ["Ti", 0.9489, 0.2045, 0.7935], ["O", 0.3469, 0.4969, 0.3995], ["O", 0.8331, 0.5094, 0.5774], ["O", 0.4417, 0.2289, 0.7152], ["Ti", 0.8525, 0.7543, 0.7552], ["O", 0.8568, 0.8653, 0.873], ["O", 0.8215, 0.1224, 0.8622], ["O", 0.5101, 0.0773, 0.0148], ["Hf", 0.1605, 0.9818, 0.8359], ["Hf", 0.4531, 0.2316, 0.5223], ["Ti", 0.5025, 0.3867, 0.7526], ["O", 0.2591, 0.1579, 0.0428], ["Ti", 0.0962, 0.2088, 0.077], ["O", 0.8256, 0.2084, 0.3496], ["O", 0.0118, 0.0266, 0.7213], ["Hf", 0.6859, 0.3185, 0.2462], ["O", 0.3187, 0.8184, 0.9632], ["O", 0.5075, 0.8614, 0.5736], ["O", 0.5956, 0.0133, 0.795], ["O", 0.0762, 0.8896, 0.9697], ["O", 0.9861, 0.3164, 0.1788], ["Ti", 0.1683, 0.1598, 0.5759], ["Ti", 0.4842, 0.418, 0.0632], ["O", 0.6489, 0.3057, 0.0634], ["N", 0.09, 0.0388, 0.4884], ["N", 0.4876, 0.7605, 0.8053], ["O", 0.4131, 0.0075, 0.2278], ["O", 0.3266, 0.0504, 0.8503], ["O", 0.1449, 0.6434, 0.9124], ["Hf", 0.2216, 0.3563, 0.3689], ["Ti", 0.7891, 0.5623, 0.4196], ["Hf", 0.0085, 0.1428, 0.3369], ["O", 0.5728, 0.3468, 0.3915], ["O", 0.3223, 0.0648, 0.5642], ["O", 0.5285, 0.8285, 0.0689], ["O", 0.3686, 0.6589, 0.631], ["O", 0.1424, 0.3438, 0.9541], ["N", 0.8699, 0.5948, 0.8226], ["O", 0.0698, 0.4638, 0.7044], ["O", 0.04, 0.7298, 0.275], ["O", 0.1746, 0.1975, 0.2494], ["O", 0.0384, 0.1227, 0.9377], ["Hf", 0.6462, 0.1729, 0.9299], ["Hf", 0.5899, 0.9784, 0.1652], ["Hf", 0.0328, 0.4984, 0.8816], ["Ti", 0.9627, 0.9545, 0.5785], ["O", 0.4637, 0.3139, 0.9228], ["O", 0.9066, 0.3525, 0.8795], ["O", 0.616, 0.5975, 0.4432], ["O", 0.5884, 0.0899, 0.5246], ["N", 0.0711, 0.2852, 0.4617], ["O", 0.1583, 0.526, 0.497], ["Hf", 0.4611, 0.9246, 0.9114], ["Hf", 0.9028, 0.9927, 0.9987], ["O", 0.4145, 0.6667, 0.2667], ["Hf", 0.2263, 0.6536, 0.3304], ["O", 0.9127, 0.9713, 0.3795], ["Ti", 0.6327, 0.9554, 0.6453], ["Ti", 0.3032, 0.4898, 0.6045], ["O", 0.1591, 0.1887, 0.7482], ["O", 0.9991, 0.0769, 0.1565], ["O", 0.8221, 0.7218, 0.3964], ["O", 0.5728, 0.4824, 0.198]]}, "run_times": ["r²SCAN and HSE06 on the channel's crystal in our DFT code (8 atoms): 8 s on 16 vCPUs (Intel Xeon).", "melt, quench and vibrations of the glass with PET-MAD, 6 runs (99 atoms): 1,106 to 1,254 s each on 4 vCPUs (Intel Xeon).", "r²SCAN relaxation of the glass in our DFT code, 6 runs (99 atoms): 275 to 883 s each on 16 vCPUs (AMD EPYC, Intel Xeon).", "levels of the glass in our DFT code, once with HSE06 and twice with dielectric-dependent PBE0, 6 runs (99 atoms): 352 to 771 s each on 16 vCPUs (AMD EPYC).", "melt and quench of the insulator on the channel with PET-MAD, 10 runs (278 atoms): 705 to 2,109 s each on 16 vCPUs (AMD EPYC, Intel Xeon).", "r²SCAN relaxation of the stack in our DFT code, 10 runs (374 atoms): 266 to 608 s each on 16 vCPUs (AMD EPYC)."]}